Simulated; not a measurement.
{"formula": "YSnF7", "space_group": "P2_1/c", "property": "Mössbauer parameters", "of": {"nucleus": "119Sn"}, "method": {"name": "r²SCAN", "program": "dft", "known_error": "In our tests its isomer shifts missed 27 measured ones by 0.12 mm/s on average, and its splittings were typically a quarter off, and too large for tin(II)."}, "notes": ["The parameters are for atoms at rest. Velocities are for the γ ray of 23.87 keV. The splitting has the sign of eQVzz, for the excited level's tabulated quadrupole moment Q of −132 mb (Stone, IAEA, INDC(NDS)-0833, 2021).", "The isomer shift is against CaSnO₃ or SnO₂, from the density at the nucleus by a straight line that is fitted to the measured shifts of 27 sites. How well it ranks similar crystals hasn't been tested.", "Spin–orbit coupling is left out, which can move the gradients at and beside Sn. In our tests it moved some heavy elements' by next to nothing, and Bi's in Bi₂Se₃ by over half.", "The remaining notes are on the crystal's structure and ground state.", "The gap of a halide in r²SCAN is typically 25 to 35% too narrow, by our tests."], "values": {"sites": {"Sn": {"isomer_shift_mm_per_s": -0.39, "quadrupole_splitting_mm_per_s": 0.14, "Vzz_1e21_V_per_m2": -1.63, "asymmetry": 0.32, "Vzz_axis": "at 13° to its shortest bond (to F)"}}}, "structure": {"cell": {"a": 8.868, "b": 5.563, "c": 11.966, "beta": 117.62}, "sites": [["Y", "4e", 0.1866, 0.2416, 0.2654], ["Sn", "4e", 0.2719, 0.7433, 0.0431], ["F", "4e", 0.0226, 0.7415, 0.9462], ["F", "4e", 0.0327, 0.5864, 0.7332], ["F", "4e", 0.2558, 0.5448, 0.1741], ["F", "4e", 0.2723, 0.0252, 0.1426], ["F", "4e", 0.2782, 0.055, 0.4553], ["F", "4e", 0.2908, 0.5492, 0.4171], ["F", "4e", 0.479, 0.2268, 0.3605]], "relaxed_in": "r²SCAN", "starting_structure": "a calculated one from the Materials Project"}, "ground_state": {"method": "r²SCAN", "program": "dft", "energy_above_hull_meV_per_atom": 0, "magnetic_order": "none"}, "notes_on_the_results": {"notes": ["By Löwdin's projections, Sn's valence shell holds 0.69 s and 1.18 p electrons, of which the p orbital along the axis of Vzz holds 0.40 electrons, and the two across it 0.39 each on average. These counts move charge from anions to cations, so they compare only between sites with like neighbours, and to about 0.03 electron. In our tests an imbalance of under 0.2 electron followed the gradient poorly. In a few test crystals an s electron was worth about +3.6 mm/s of shift, and a p electron −0.4."]}, "run_times": {"this_property": ["r²SCAN single point with electric field gradients (36 atoms, 80 k-points): 13 s on 16 vCPUs (AMD EPYC).", "r²SCAN single point (36 atoms, 80 k-points): 23 s on 16 vCPUs (AMD EPYC).", "Together these used 9.6 vCPU-minutes."]}}